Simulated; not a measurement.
{"formula": "CrRh2Zn", "space_group": "P4/mmm", "property": "magnetic ordering temperature, exchange couplings and magnons", "method": {"name": "r²SCAN linear response, with a classical Monte Carlo", "program": "The DFT code and UppASD 6.0.2"}, "notes": ["These values belong to the calculated collinear order, which may well not be the real one, and another order would have others.", "The spins are turned slightly, with all the electrons free to relax, and the energy is mapped on E = −Σ J e·e over pairs of unit vectors, so a positive J favours parallel spins.", "The model leaves out anisotropy, which can hold a collinear order against a small gain.", "The Curie–Weiss temperature is much rougher than an ordering temperature, and can have the wrong sign where couplings compete.", "A coupling's neighbours are the number of such pairs that an atom of its first site has, on average.", "The remaining notes are on the crystal's structure and ground state.", "r²SCAN puts the magnetic metals Cr, Fe and Co too low in energy beside many of their compounds, so one that has been made can seem unstable, most of all where that element is among its competing phases.", "r²SCAN can give a metal moments that are too large, or that the real one lacks, and can choose the wrong order."], "caution": "Some of these results are doubtful; see the notes after them.", "values": {"neel_temperature_K": null, "mean_field_temperature_K": null, "curie_weiss_temperature_K": -291, "model_keeps_the_order": false, "magnon_bandwidth_meV": null, "mean_spins_with_what_they_induce_μB": {"Cr": 2.58}, "chief_couplings": [{"pair": "Cr–Cr", "distance_Å": 3.0, "neighbours": 2, "spins": "opposed", "J_meV": -19.8}, {"pair": "Cr–Cr", "distance_Å": 3.0, "neighbours": 2, "spins": "parallel", "J_meV": -4.7}, {"pair": "Cr–Cr", "distance_Å": 4.25, "neighbours": 4, "spins": "opposed", "J_meV": -3.5}, {"pair": "Cr–Cr", "distance_Å": 5.97, "neighbours": 2, "spins": "opposed", "J_meV": -4.8}, {"pair": "Cr–Cr", "distance_Å": 6.01, "neighbours": 2, "spins": "parallel", "J_meV": 6.9}, {"pair": "Cr–Cr", "distance_Å": 6.01, "neighbours": 2, "spins": "parallel", "J_meV": 3.1}, {"pair": "Cr–Cr", "distance_Å": 6.68, "neighbours": 4, "spins": "parallel", "J_meV": -1.1}, {"pair": "Cr–Cr", "distance_Å": 6.68, "neighbours": 4, "spins": "opposed", "J_meV": -0.6}, {"pair": "Cr–Cr", "distance_Å": 7.32, "neighbours": 8, "spins": "parallel", "J_meV": 1.1}, {"pair": "Cr–Cr", "distance_Å": 9.01, "neighbours": 2, "spins": "parallel", "J_meV": 2.1}, {"pair": "Cr–Cr", "distance_Å": 9.01, "neighbours": 2, "spins": "opposed", "J_meV": -0.1}]}, "structure": {"cell": {"a": 3.003, "c": 5.965}, "sites": [["Cr", "1a", 0, 0, 0], ["Rh", "2h", 0.5, 0.5, 0.2475], ["Zn", "1b", 0, 0, 0.5]], "relaxed_in": "r²SCAN", "starting_structure": "a guess, made by putting other elements into a known structure and scaling its cell"}, "ground_state": {"method": "r²SCAN", "program": "dft", "energy_above_hull_meV_per_atom": 12, "magnetic_order": "antiferromagnetic"}, "notes_on_the_results": {"notes": ["In this calculation it is a metal.", "All of one atom's couplings add up to: Cr +94.9 meV. In such a sum each counts as positive where it favours this order. The model fades them out between 12 and 24 Å, and each sum is of the faded ones, though the chief couplings are given whole. Pairs that the crystal's symmetry relates have different couplings in this order, which no Heisenberg model on a rigid lattice would give. One cause may be that the order strains the cell, so that the pairs' lengths differ from those listed by up to 0.10 Å. The couplings are therefore averaged for all but the magnons, and then add up to: Cr +59.4 meV. In the model, parallel spins lie 67 meV per spin above this order, with the structure held.", "Cooling periodic samples in UppASD finds nothing that counts as another order, but minimising the model's energy in our own scripts finds a coplanar state, such as a spiral, 0.08 meV per spin below this order. That gain is 0.3% of that state's energy. In that state the Cr–Cr pairs at 3.00 Å that are opposed in this order have a mean cosine of +1.00, and the Cr–Cr pairs at 3.00 Å that are parallel in this order have a mean cosine of −0.97.", "In a classical Monte Carlo (UppASD) a sample that wasn't shaped for the lower state orders at 144 K, against 230 K in mean field. Since that state isn't the collinear order that was calculated, neither of its temperatures is given as a value. Couplings from small turns may not hold so far from the calculated order, so they suggest only that turning some spins would lower it. In one direction its order has next to no stiffness, since its layers or chains are hardly coupled or since couplings cancel, and a lone layer or chain of such spins never quite orders. So the Monte Carlo's figure is only an estimate: the temperature at which the order spreads across the finite sample that was simulated, or across one of its layers. Whether and where the real crystal orders would depend on its anisotropy and on quantum fluctuations, which are left out.", "The response is on a k-mesh of 864 points, with a smearing of 0.1 eV.", "A metal's distant couplings converge slowly. In our test on 142 metals of up to 16 atoms, by the force theorem, a k-mesh 1.5 times as fine, with the couplings faded out by 36 Å, changed the mean-field temperature by a median 1%. It changed those stiffnesses and magnon speeds that we would give as values by a median 3%, and one in ten by over 14%, and it reversed the order's stability against small turns in 9 of the metals.", "The remaining notes are on the crystal's structure and ground state.", "The crystal's relaxation moved far from the starting structure.", "The crystal lies 12 meV per atom above another structure of this formula, one built by analogy in space group Fm-3m.", "In its magnetic order, a distortion strains the crystal by up to 1.7%, which is averaged out in the structure that is given."]}, "run_times": {"this_property": ["r²SCAN single point (8 atoms, 168 k-points, spin-polarised, light settings): 10 s on 4 vCPUs (Intel Xeon).", "r²SCAN single point with exchange couplings (8 atoms, 864 k-points, spin-polarised): 7.0 min on 8 vCPUs (Intel Xeon).", "UppASD, classical Heisenberg Monte Carlo temperature scan with the model's ground state and spin waves (2 spins and 1,050 couplings per cell, supercells of some thousands of spins): 8.2 min on 2 vCPUs (AMD EPYC).", "Together these used 73 vCPU-minutes."]}}